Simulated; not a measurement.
{"formula": "LaFeN2", "space_group": "P3_121", "property": "magnetic ground state among collinear orders", "method": {"name": "r²SCAN", "program": "dft", "known_error": "On insulators without a U in our tests, it told rightly whether a magnet has a net moment or is an antiferromagnet in 124 of 135, missed measured ordered moments by 0.4 μB on average, and gave an order to 9 of 22 that really have none. Its competing phases and elements may have used one too. Put on one zero, their energies agreed within 0.13 meV per atom in nine of ten, but about one magnetic run in fifty ended in another state."}, "notes": ["The moments are spins alone, and a site's is that within a sphere whose radius is about 0.4 of its atom's shortest bond."], "caution": "Some of these results are doubtful; see the notes after them.", "structure": {"cell": {"a": 5.628, "c": 6.458}, "sites": [["La", "3a", 0.3489, 0, "1/3"], ["Fe", "3b", 0.4182, 0, "5/6"], ["N", "6c", 0.1202, 0.6908, 0.9534]], "relaxed_in": "r²SCAN", "starting_structure": "a calculated one from the Alexandria database"}, "values": {"magnetic_order": "antiferromagnetic", "kind_of_order_is_decided_in_this_method": true, "net_moment_μB_per_formula_unit": 0.0, "site_moments_μB": {"Fe": [2.92, -2.92]}, "list_of_orders": [{"order": "the ground state's order (spins opposed in all of the Fe–Fe pairs at 3.63 Å and all at 4.61 Å)", "energy_meV_per_magnetic_atom": -815}, {"order": "spins opposed in 2/3 of the Fe–Fe pairs at 3.63 Å and none at 4.61 Å", "energy_meV_per_magnetic_atom": -547}, {"order": "spins opposed in 2/3 of the Fe–Fe pairs at 3.63 Å and 2/3 at 4.61 Å", "energy_meV_per_magnetic_atom": -528}, {"order": "spins opposed in 1/3 of the Fe–Fe pairs at 3.63 Å and 1/3 at 4.61 Å", "energy_meV_per_magnetic_atom": -266}, {"order": "parallel spins", "energy_meV_per_magnetic_atom": 0}]}, "ground_state": {"method": "r²SCAN", "program": "dft", "energy_above_hull_meV_per_atom": 0}, "notes_on_the_results": {"notes": ["By their coarse meshes of k-points, the list's energies can be several meV off.", "Spins are opposed in all of the Fe–Fe pairs at 3.63 Å and in all at 4.61 Å. The spins form alternating (001) layers, 2.2 Å apart. The pairs that N bridges at over 140° are Fe–N–Fe at 3.63 Å (146°), all opposed.", "This is the lowest state found from 22 collinear starts. The list's distances and energies, per Fe, are from rougher runs with fewer k-points, on one structure close to the final one. With the two compared states relaxed and with the full k-points, this state lies 716 meV per Fe below parallel spins. The list leaves out further states, from −262 up. In the list, the states at −528, −266 and 0 are metals.", "Without a U, the gap in r²SCAN of a compound with moments on an open d shell can be several times too narrow."]}}